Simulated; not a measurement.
{"fragment": "Al(CH3CH(CH2)CH3)2(N(CH3)2)", "formula": "AlC10H24N", "abbreviations": {"CH3CH(CH2)CH3": "isobutyl, C4H9"}, "face": "D0₂₃-ZrAl₃(110)", "about": "Part of a network of reactions for the thermal atomic layer deposition of ZrAl3 on itself. The slab was cut from the crystal at rev-vdW-DF2's lattice (a = 4.007, c = 17.296 Å), and is 8.6 Å thick, with its lowest 57% of atoms held and Al outermost. In rev-vdW-DF2 it had the lowest surface energy of 26 endings of 5 low-index faces that aren't polar, each in its smallest cell, at chemical potentials midway between those of the film's equilibria with its two neighbouring solids. In rev-vdW-DF2's tests of this slab with Cl, CO and an adatom, a finer k-mesh than the energies' moved an energy of adsorption by up to 0.03 eV (1.9%), a wider cell (where the site was the same) by 0.01 eV (0.7%), and more held layers by 0.05 eV (3.6%), where the percentages are of those energies' mean size. The film is taken to be this form of the crystal, though it may grow in another, or be amorphous.", "method": "Plane-wave PAW DFT. rev-vdW-DF2 made the structures and vibrations, from starts that learned potentials proposed, and r²SCAN+rVV10, optB88-vdW and RPBE are single points on those structures. optB88-vdW is close kin to rev-vdW-DF2, so their agreement shows little, and RPBE has no dispersion, so it binds large fragments too weakly. A star marks what is adsorbed. Each fragment is alone in its cell on a clean face, where a film that grows is crowded and rough. Energies are electronic, with no zero-point energy unless they say so. The slab is Al110Zr30, with its lowest 80 atoms held, in a cell of 2.45 nm² by 27.5 Å, with a dipole correction. Its k-mesh is 2×2 shifted for structures and 2×2 shifted for energies, which are extrapolated from a Gaussian smearing of 0.2 eV. Each energy had a search for lower electronic states. rev-vdW-DF2's also tested for a magnet, and the other methods have spin only where it found one. Free molecules and solids were relaxed in rev-vdW-DF2 too, in cells and meshes of their own, and each method has one cutoff for them and the slab. Atoms count as bonded within 1.22 times the sum of their covalent radii plus 0.1 Å, and hollows of different stacking aren't told apart. Wavenumbers are with the slab held still, so by the reduced mass the stretch of a bond to one of its atoms is too low, by up to about half where that atom is much the lighter.", "search": "The learned potential PET-MAD relaxed 112 starts, which were made by docking it at random sites. It then tried 96 changes to the lowest. Another learned potential relaxed 144 more starts. DFT relaxed 4 of the proposed structures.", "known_errors": ["Against 9 binding energies of H, O and small molecules on Ru, Rh and Ir, derived from measurements, the mean absolute error was 0.33 eV (29% of the mean size) in rev-vdW-DF2, 0.49 (43%) in r²SCAN+rVV10, 0.33 (29%) in optB88-vdW and 0.29 (25%) in RPBE. In rev-vdW-DF2, all of them were too strong. RPBE's error is mostly that of NH₃ and two alkanes, which it binds too weakly or not at all. In rev-vdW-DF2, 7 differences between them of over 0.2 eV (0.61 on average) were 25% off, and 100% had the right sign. So rev-vdW-DF2 missed our pass mark (0.2 eV and 25%, with differences under 50% off and 85% right in sign). Trends between faces are barely tested. No measured case had a halogen, a precursor or a large ligand, or was on Mo or a compound.", "In all 26 whole reactions that were checked against tabulated enthalpies (of metal halides, carbonyls and RuO₄), all four methods put the way from the gaseous precursor to the film too far uphill, by a mean 1.6 to 1.9 eV a molecule (47% to 57% of the mean size). Their spread doesn't show this error, and how it's shared among the steps is unknown.", "A random 75 early fragments were searched again, about three times as hard and from another seed. In rev-vdW-DF2 that found a state over 0.1 eV lower (3% of a mean formation energy) in 6 of them, by at most 0.8 eV. The larger ones among them had had about 50 to 65 starts on PET-MAD, where later ones have 112."], "first_starts_that_became_something_else_on_PET-MAD": {"Al(CH3CH(CH2)CH3)(N(CH3)2)* + CH3CH(CH2)CH3*": 5}, "adsorption_energy_eV": {"reaction": "Al(CH3CH(CH2)CH3)2(N(CH3)2)(g) → Al(CH3CH(CH2)CH3)2(N(CH3)2)*", "rev-vdW-DF2": -2.04, "r²SCAN+rVV10": -2.14, "optB88-vdW": -2.13, "RPBE": -0.38, "range": "1.76 eV, 105% of their mean size (0.10 eV without RPBE)", "signs": "agree"}, "formation_energy_eV": {"reaction": "Al(solid) + 10 CH4(g) + NH3(g) → Al(CH3CH(CH2)CH3)2(N(CH3)2)* + 9.5 H2(g)", "rev-vdW-DF2": 4.69, "r²SCAN+rVV10": 5.49, "optB88-vdW": 4.33, "RPBE": 8.1, "range": "3.77 eV, 67% of their mean size (1.16 eV without RPBE)", "signs": "agree"}, "desorption": {"about": "Whole, by detailed balance with an ideal gas, assuming that every collision sticks with no barrier, on 15 sites a nm². It may react sooner. The adsorbate's atoms vibrate harmonically on a rigid slab, with imaginary modes and those under 50 cm⁻¹ raised to that, which understates the entropy of what is loosely bound.", "°C": [200, 300, 400], "rev-vdW-DF2_zero_point_change_on_adsorbing_eV": 0.01, "free_energy_of_adsorption_at_10_Pa_eV": {"rev-vdW-DF2": [-0.5, -0.19, 0.12], "r²SCAN+rVV10": [-0.6, -0.29, 0.02], "optB88-vdW": [-0.6, -0.28, 0.03]}, "log10_rate_constant_per_s": {"rev-vdW-DF2": [-1.6, 2.1, 4.6], "r²SCAN+rVV10": [-2.6, 1.2, 3.9], "optB88-vdW": [-2.6, 1.2, 3.9], "range": [1.0, 0.9, 0.7]}, "unbound_at_this_structure_or_too_weakly_bound_for_a_rate_in": ["RPBE"]}, "in_rev-vdW-DF2": {"bonded": "Al to 2 Al and 1 Zr; N to 1 Al", "bonds_to_the_slab_Å": {"Al1–Al(s)": [2.87, 3.06], "Al1–Zr(s)": [3.43], "N32–Al(s)": [1.99]}, "own_bonds_Å": {"Al1–C2": 2.01, "C2–C5": 1.54, "C5–C7": 1.53, "C5–C11": 1.53, "Al1–C15": 2.02, "C15–C18": 1.54, "C18–C20": 1.53, "C18–C24": 1.53, "Al1–N32": 2.01, "C28–N32": 1.48, "N32–C33": 1.48}, "bader_charge_e": -0.62, "bader_charges_e": {"Al1": 1.87, "C2": -0.66, "C5": 0.08, "C7": 0.02, "C11": 0.02, "C15": -0.65, "C18": 0.09, "C20": 0.02, "C24": 0.03, "C28": 0.3, "N32": -1.51, "C33": 0.3}, "work_function_eV": {"clean": 4.21, "with_it": 3.97}, "d_band_centre_of_the_bonded_atoms_when_clean_eV": 1.24, "largest_move_of_a_slab_atom_Å": 0.15, "wavenumbers_cm-1": "39 41 44 51 61 68 78 93 104 107 139 173 180 189 205 216 244 247 258 266 269 281 291 310 333 349 376 389 409 412 453 484 564 596 625 666 804 811 890 891 899 924 926 937 942 986 1001 1021 1022 1049 1076 1098 1135 1139 1143 1145 1157 1183 1195 1206 1293 1293 1303 1307 1342 1347 1360 1365 1377 1380 1385 1412 1420 1422 1428 1433 1436 1437 1439 1442 1444 1450 1452 1455 2759 2835 2856 2864 2869 2889 2896 2909 2917 2920 2921 2933 2935 2950 2969 2980 2981 2984 2987 2989 2999 3004 3005 3006", "poses_and_their_eV_above_it_on_the_structures_mesh": [["Al to 2 Al and 1 Zr; N to 1 Al", 0.0], ["Al to 2 Al and 1 Zr; C to 1 Al; N to 1 Al", 0.06]], "structure_Å": "Al1 0.00 0.00 1.96; C2 -1.70 0.41 2.96; H3 -1.46 0.25 4.03; H4 -2.47 -0.36 2.74; C5 -2.35 1.80 2.80; H6 -2.50 1.98 1.71; C7 -1.48 2.93 3.33; H8 -1.97 3.91 3.17; H9 -0.50 2.97 2.84; H10 -1.31 2.82 4.42; C11 -3.74 1.84 3.45; H12 -4.40 1.05 3.05; H13 -4.24 2.81 3.28; H14 -3.66 1.68 4.54; C15 1.70 0.96 2.50; H16 2.47 0.61 1.76; H17 1.52 2.03 2.25; C18 2.38 0.90 3.88; H19 2.65 -0.15 4.09; C20 3.67 1.72 3.88; H21 3.46 2.78 3.67; H22 4.19 1.66 4.85; H23 4.37 1.37 3.10; C24 1.45 1.38 5.00; H25 1.96 1.32 5.98; H26 1.15 2.42 4.84; H27 0.53 0.77 5.06; C28 1.59 -2.33 2.75; H29 2.41 -1.77 2.28; H30 1.57 -2.10 3.83; H31 1.79 -3.41 2.64; N32 0.30 -1.98 2.12; C33 -0.77 -2.74 2.81; H34 -0.58 -3.82 2.75; H35 -0.83 -2.45 3.88; H36 -1.75 -2.54 2.34; Zr(s) 0.11 0.31 -1.45; Al(s) -2.20 -0.69 -0.05; Al(s) 0.23 -2.21 0.15"}, "doubts": ["Some of these results are doubtful; see the notes after them."], "notes_on_the_results": {"doubts": ["In DFT 1 of its 4 starts didn't stay whole, and the lowest of those became Al(CH3CH(CH2)CH3)(N(CH3)2)* + CH3CH(CH2)CH3*, so this minimum may be a high and short-lived one, whose energy is no guide to how strongly the face binds it."]}, "run_times": ["a search for a fragment's poses with the learned potential PET-MAD (176 atoms): 2,925 s on 16 vCPUs (Intel Xeon).", "relaxations with a learned potential, and not DFT (176 atoms): 39 s on one shared H100.", "rev-vdW-DF2 relaxation of a slab, 5 runs (140 to 176 atoms): 65 to 1,411 s each on 16 vCPUs (AMD EPYC, Intel Xeon).", "rev-vdW-DF2 single point on a slab, with a search for lower electronic states, 4 runs (140 to 176 atoms): 54 to 376 s each on 16 vCPUs (AMD EPYC).", "r²SCAN+rVV10 single point on a slab, with a search for lower electronic states, 2 runs (140 to 176 atoms): 194 to 318 s each on 16 vCPUs (AMD EPYC, Intel Xeon).", "optB88-vdW single point on a slab, with a search for lower electronic states, 2 runs (140 to 176 atoms): 87 to 226 s each on 16 vCPUs (Intel Xeon).", "RPBE single point on a slab, with a search for lower electronic states, 2 runs (140 to 176 atoms): 33 to 137 s each on 16 vCPUs (AMD EPYC, Intel Xeon).", "rev-vdW-DF2 force constants of an adsorbate by finite differences in the DFT code, 6 runs (176 atoms): 1,252 to 3,899 s each on 16 vCPUs (AMD EPYC, Intel Xeon)."]}